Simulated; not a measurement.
{"formula": "Na2UO2(BO3)", "space_group": "Cmcm", "property": "lattice thermal conductivity", "of": {"temperature_K": 600}, "method": {"name": "the phonons' Boltzmann equation with three-phonon, four-phonon and isotope scattering but none by spins, and wave-like tunnelling between branches, on forces from r²SCAN+U", "program": "The DFT code, phono3py 4.13 and FourPhonon 1.3, with our own scripts for the force constants", "known_error": "In our tests near 300 K, some in PBEsol, crystals that were too anharmonic for this method or had imaginary modes came out at 0.3 to 4 times the measured value."}, "notes": ["The crystal is taken as perfectly ordered, and any mixing of its elements on one kind of site, as in a solid solution, would usually lower the conductivity, and greatly if their masses differ widely.", "The forces are those of the antiferromagnetic state that was calculated, at 0 K. Heat that the spins carry is left out, and so is their scattering of phonons. That scattering would lower the lattice's part, above all where the spins are disordered. In our test at 300 K, MnF₂, MnO and MnTe, and NiO and Fe₂O₃ with a U, came out at 0.7 to 1.4 times their measured conductivities, but Cr₂O₃ at 3.4 times.", "An element's sites are numbered in the order in which the structure lists them.", "Wavevectors q are in the reciprocal axes of the conventional cell.", "The vibrations are calculated without spin–orbit coupling, which can shift them with such heavy atoms.", "The remaining notes are on the crystal's structure and ground state.", "The ground state's moments on uranium are the spins alone, without the orbital moments that spin–orbit coupling brings. The real moments on uranium, and their order, may be quite different, or they may vanish.", "In our tests on UO₂, CeO₂ and CeF₃, the gap in r²SCAN+U was about 1 to 3 eV too narrow (against the measured gaps in Chen and Kaltsoyannis, J. Phys. Chem. C 126, 11426, 2022; Lukens et al., Chemical Science, 2023; and Itoh et al., Journal of Luminescence, 2009).", "With spin–orbit coupling a gap in r²SCAN+U is usually too narrow, so it needn't be nearer the real one than the gap without.", "r²SCAN+U can choose the wrong magnetic order, or give one to a crystal that really has none."], "caution": "Some of these results are doubtful; see the notes after them.", "values": {"conductivity_W_per_m_K": null}, "structure": {"cell": {"a": 9.941, "b": 6.626, "c": 6.972}, "sites": [["Na", "8e", 0.1873, 0, 0], ["U", "4c", 0, 0.356, 0.25], ["B", "4c", 0, 0.802, 0.25], ["O", "4c", 0, 0.0074, 0.25], ["O", "8f", 0, 0.3075, 0.5826], ["O", "8g", 0.1924, 0.3424, 0.25]], "relaxed_in": "r²SCAN+U (U = 1 eV on uranium)", "starting_structure": "a calculated one from the Open Quantum Materials Database"}, "ground_state": {"method": "r²SCAN+U", "program": "dft", "energy_above_hull_meV_per_atom": 0, "magnetic_order": "antiferromagnetic"}, "notes_on_the_results": {"notes": ["The conductivity isn't settled, since at 600 K the calculated widths of its phonons are on average 25.2% of their frequencies, counting none as over 100%, and we trust this perturbation theory only up to 8%. Without four-phonon scattering, whose calculated rates are unsure once they are so high, the mean width would be 10.6%. The fitted force constants give no imaginary phonon.", "The solution itself came to 0.94 W/(m K), as a mean over directions. That and the figures below may be far off, and count as no values. In our tests, crystals that were too anharmonic mostly came out at 0.4 to 0.9 times their measured conductivities, but CuI at 4 times. The force constants were fitted to the forces in 78 randomly displaced supercells, with Born charges found by perturbation theory with PBEsol+U, on the crystal as relaxed in that, with a U of 4 eV on uranium.", "By direction, the solution came to 0.87 W/(m K) along a, 1.00 along b and 0.96 along c.", "The heat capacity is 2.92 MJ/(m³ K). In displacements as large as classical thermal motion's, the cubic forces are 21% of the harmonic ones. The strongest bonds set that figure, which says little of a loosely held atom. Over all the modes, most of which carry little heat, the phonons' widths are on average 25.2% of their frequencies, and would be 10.6% without four-phonon scattering. Four-phonon collisions make 43% of the scattering of those that carry the heat.", "Half of the heat is carried by phonons below 101 cm⁻¹, and nine tenths below 721, in a spectrum that reaches 1425 and whose widest gap runs from 1004 to 1217. Half is carried by free paths of over 0.99 nm, in modes that hold 1.9% of the heat capacity. Half is carried by phonons that are faster than 2.3 km/s, and half by those that live longer than 0.42 ps. These medians follow whichever modes still carry the heat, so more scattering can raise them.", "By frequency, in steps of 100 cm⁻¹ from zero, the shares of the heat are 50, 8, 4, 11, 0, 3, 10 and 11%, with 3% above 800. By branch, counted from the lowest at each wavevector, the first 6 carry 16, 17, 9, 1, 3 and 1%, and the other 48 together 52%.", "These are the 8 modes with the largest shares of the heat on this mesh of 350 wavevectors, each with its number of equivalent wavevectors, its frequency, speed and lifetime, and their joint share: branch 3 at q = (1/5, 1/7, 0), ×4, 49 cm⁻¹, 5.5 km/s, 2.0 ps, 4.2%; branch 1 at q = (1/5, 0, 0), ×2, 15 cm⁻¹, 2.2 km/s, 18 ps, 3.0%; branch 2 at q = (0, 1/7, 1/5), ×4, 45 cm⁻¹, 3.6 km/s, 2.8 ps, 3.0%; branch 2 at q = (0, 1/7, 0), ×2, 21 cm⁻¹, 2.8 km/s, 8.2 ps, 2.6%; branch 3 at q = (1/5, 0, 0), ×2, 25 cm⁻¹, 3.5 km/s, 5.1 ps, 2.2%; branch 1 at q = (0, 1/7, 0), ×2, 16 cm⁻¹, 2.2 km/s, 11 ps, 2.1%; branch 2 at q = (0, 0, 1/5), ×2, 28 cm⁻¹, 2.7 km/s, 4.7 ps, 1.9%; branch 2 at q = (1/5, 0, 1/5), ×4, 32 cm⁻¹, 2.6 km/s, 3.4 ps, 1.9%. The modes nearest Γ also stand for the longer waves that the mesh misses, so their shares, and those of the lowest frequencies, depend on the mesh. The four-phonon rates are sampled at random, so the lifetime and share of a mode that is scattered mostly that way can be far off.", "It would be 56% higher without four-phonon scattering, 1% higher with one isotope of each element, and the same by relaxation times, which treat every collision as resisting the flow. Tunnelling between modes gives 54% of it, or 0.51 W/(m K), which is left out of the shares of the heat above. Our own correction for the longest sound waves, which phono3py's mesh samples poorly, gives 5% of the conductivity. In grains of 100 nm, whose walls scatter every phonon, it is 0.92 W/(m K), or 98% as much. That includes 0.51 W/(m K) of tunnelling, which was calculated again with the walls' scattering added to the modes' widths. Of the heat in those grains, tunnelling aside, half is carried below 118 cm⁻¹ and nine tenths below 723, and the lowest three branches carry 39%. With tunnelling, the conductivity within such a grain is 0.85 W/(m K) along a, 0.97 along b and 0.95 along c. Tunnelling isn't calculated again for the mean values without four-phonon scattering and with one isotope of each element, but is held at 0.51 W/(m K).", "By the fitted force constants, the lowest optical mode at Γ is 46 cm⁻¹, moving the atoms mostly along b, with 96% of its kinetic energy on Na; and the lowest mode of the waves that double the cell, at q = (1, 0, 1/2), is 32 cm⁻¹, with 42% of its kinetic energy on O (26% on O2 and 16% on O3), 41% on Na and 14% on U. Under 40 cm⁻¹ the fit can be off by tens of cm⁻¹, and can hide a weak instability. A mode can be low because its atoms are heavy, so these shares needn't show which atom is held most loosely.", "At 600 K its phonons are strongly damped. Heat then also shifts their frequencies, which is left out, and can change the value by a third or more. The widths and the four-phonon share may be too high, and the conductivity too low, since the crystal has stiff bonds, with phonons up to 1425 cm⁻¹, and where such bonds swing, as in a molecular ion, this method can overstate four-phonon scattering.", "A separate calculation of its harmonic spectrum, by frozen waves, found no imaginary mode at its own wavevectors."]}, "run_times": {"this_property": ["Drawing of randomly displaced supercells: 2 s on 4 vCPUs (AMD EPYC).", "r²SCAN+U single point, 82 runs (spin-polarised): from 44 s (54 atoms, 4 k-points) to 4.7 min (90 atoms, 2×2×2 k-mesh) on 16 vCPUs, summing to 3.0 h.", "PBEsol+U single point, 5 runs (18 atoms, spin-polarised): from 16 s (36 k-points, light settings) to 69 s (180 k-points) on 4 vCPUs (AMD EPYC), summing to 2.4 min.", "PBEsol+U search for the lowest filling of the orbitals, 2 runs (18 atoms, 3×3×3 k-mesh, spin-polarised, light settings): 11 to 37 s each on 4 vCPUs (AMD EPYC).", "PBEsol+U relaxation (18 atoms, 48 k-points, spin-polarised, 7 steps): 44 s on 16 vCPUs (AMD EPYC).", "PBEsol+U single point with band energies, 2 runs (18 atoms, 180 k-points, spin-polarised): 27 s (bands at 29 k-points) and 32 s (bands at 68 k-points) on 16 vCPUs (AMD EPYC).", "PBEsol+U DFPT permittivity and Born charges with their ground state (18 atoms, 48 k-points, spin-polarised): 2.3 min on 16 vCPUs (AMD EPYC).", "phono3py and FourPhonon, phonon Boltzmann transport with three-phonon scattering and randomly sampled four-phonon processes, after a fit of force constants to given forces (18 atoms, 350 three-phonon q-points): 2.8 min on 16 vCPUs (Intel Xeon).", "Together these used 51 vCPU-hours."]}}